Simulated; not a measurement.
{"material": "amorphous SiO₂/largely crystalline HfO₂ with an oxide layer of 75% Po and 25% Lu", "family": "dipole layers between amorphous silica and largely crystalline hafnia", "design": {"dopant": "Lu", "codopant": "Po", "share": 75}, "added_cations_1e14_per_cm2": {"Lu": 1.81, "Po": 5.44}, "method": "Learned potentials made this structure. NEP89 quenched the two films, and PET-MAD relaxed them, and then, with every mass set to 25 u, melted the middle of the stack at 5000 K, held it at 3200 K for 4.5 ps, cooled it to 1400 K in 9 ps and then to 100 K, and relaxed it. r²SCAN at 500 eV (PAW, Γ point, dipole correction) then relaxed it for up to 12 steps, towards 0.12 eV/Å. Atoms tagged 0 stayed where the potentials put them, and those tagged 2 moved as one body. The undoped stacks' and crystalline oxides' values were calculated beforehand in the DFT code, with the same PAW files. A threshold shift is the vacuum step of a blank, which is the same stack with a layer of HfO₂, less this stack's.", "check_against_measurements": "This method missed its check: for six elements, differences between mean shifts were 0.32 V off, where 0.25 was allowed and predicting no change gives 0.44. That supports a large change's direction, and not its size. The other quantities are unchecked. No measured shift was compared for Lu. No measured shift was compared for Po.", "limits": "There is no silicon channel, gate metal or fixed charge, and the layer was put at the interface by hand. The potentials have no explicit long-range electrostatics. PET-MAD's energies favour large dipoles more than r²SCAN's do, so it probably exaggerates differences between layers. The slab's free faces can set its gap. The melt's height is fixed by an assumed volume for each oxide, which the added thickness mostly repeats.", "note": "This is one small glass. Its step scatters from glass to glass by 0.6 to 1.2 V, depending on the layer, so only the mean of many is a prediction. A state's shares are as the DFT code divides it among the atoms, and another division would give other shares.", "zero_of_the_shifts": "The blank only adds HfO₂ to HfO₂, which should shift nothing, yet its vacuum step lies 0.26 ± 0.05 V from that of the stack with no layer, for an unknown cause. So the zero of these shifts is unsure by about that much, and those from the blank were mostly more negative than the measured ones.", "threshold_shift_of_all_cells_V": {"mean": -0.796, "standard_error": 0.071, "cells": 125, "mean_from_the_stack_with_no_layer": -0.527}, "r2SCAN": {"vacuum_step_hafnia_less_silica_eV": -1.798, "slab_gap_eV": 3.045, "highest_filled_state_shares": {"O": 0.81, "Si": 0.01, "Hf": 0.03, "Po": 0.11, "Lu": 0.04}, "lowest_empty_state_shares": {"O": 0.48, "Si": 0.01, "Hf": 0.03, "Po": 0.47, "Lu": 0.0}, "threshold_shift_V": 0.278, "largest_force_left_eV_per_angstrom": 0.44, "dopants": {"Lu": {"effective_coordination_number": 4.8, "oxygen_bond_angstrom": 2.165, "share_of_its_oxygens_on_Si": 0.38, "share_of_its_oxygens_on_Hf": 0.12}, "Po": {"effective_coordination_number": 3.55, "oxygen_bond_angstrom": 2.079, "share_of_its_oxygens_on_Si": 0.43, "share_of_its_oxygens_on_Hf": 0.43}}, "Si_O_Si_bridges": 40, "oxygens_on_one_Si": 17, "O_O_bonds": 0}, "structure_from_the_learned_potentials": {"cell_angstrom": [10.5, 10.5, 30.0], "elements": "O Si O Si O O O Si O O Si Si O O Si Si O Si O Si O O O O O O Si O O Si Si O Si O O O O O O O O O Si O Si Si Si Si O O O O O O O O Si Si O O O O Si Si O O Si O O O O Si O O Hf O Hf O O O O O O O Hf Hf O Hf O O O O O O O O O O O Hf O Hf O O O Hf Hf O Hf O Hf O O O O Hf O O O O O Hf Hf Hf O Hf O Hf O O O O O Hf Hf O Hf Hf Hf O Hf O Hf O O O O Po O Po O O O O O Po O Lu O O O Po Po Po O Lu O", "tags": "10011010111001110001011000111001110010000001100101111000100010110011111012112111111111122212211122222221211122212221212122211111222121122221112211111111111111111111111", "positions_angstrom": [[8.506, 2.271, 16.079], [8.084, 5.656, 6.916], [2.458, 1.23, 8.112], [5.781, 7.203, 17.468], [4.197, 6.249, 10.268], [4.621, 7.228, 5.821], [2.293, 3.097, 10.188], [8.967, 0.831, 7.5], [6.3, 5.821, 11.824], [6.133, 8.246, 10.936], [1.917, 2.011, 11.38], [7.81, 8.662, 7.117], [7.625, 8.585, 8.751], [8.43, 6.901, 10.908], [4.72, 5.535, 11.621], [6.704, 9.316, 9.87], [8.011, 5.58, 8.544], [2.859, 3.557, 6.083], [8.404, 7.239, 6.589], [7.099, 7.216, 11.779], [5.014, 1.647, 7.559], [10.055, 8.904, 17.477], [10.325, 4.688, 18.661], [6.356, 9.006, 6.485], [0.539, 3.223, 8.281], [4.599, 8.04, 8.284], [4.964, 2.417, 11.391], [9.39, 4.485, 10.669], [6.106, 7.854, 15.954], [5.016, 5.669, 6.235], [3.93, 6.607, 8.711], [7.424, 10.412, 10.824], [1.259, 7.358, 9.636], [3.95, 5.913, 12.992], [9.648, 1.973, 6.552], [4.716, 5.544, 7.813], [1.382, 0.784, 10.481], [10.43, 6.488, 9.268], [6.643, 5.344, 6.151], [5.637, 10.237, 9.074], [2.336, 6.854, 8.468], [2.965, 3.714, 7.694], [6.07, 1.26, 8.706], [8.816, 3.54, 13.18], [4.076, 8.153, 19.735], [10.417, 3.417, 6.762], [4.815, 8.59, 6.755], [9.696, 9.057, 15.918], [9.85, 0.458, 8.795], [2.067, 1.918, 15.627], [0.71, 2.938, 12.136], [3.528, 1.644, 11.74], [1.696, 7.14, 11.164], [3.967, 4.629, 5.488], [7.546, 1.38, 8.058], [0.984, 8.976, 9.36], [8.67, 0.447, 11.686], [3.644, 0.997, 6.97], [3.87, 9.921, 6.54], [9.304, 4.615, 6.531], [4.588, 3.95, 11.476], [1.226, 3.705, 5.779], [9.048, 5.853, 9.818], [9.624, 3.309, 11.735], [8.76, 9.914, 6.712], [3.258, 1.998, 5.723], [0.259, 10.27, 9.928], [4.61, 3.057, 16.393], [5.709, 2.182, 9.978], [7.417, 7.783, 13.263], [9.241, 1.844, 18.466], [2.073, 2.758, 8.647], [6.406, 1.828, 18.713], [3.227, 9.023, 22.69], [3.669, 0.972, 16.497], [8.737, 10.326, 20.85], [1.475, 7.909, 22.976], [0.375, 10.118, 19.508], [2.517, 9.99, 17.123], [1.731, 7.06, 17.258], [5.209, 7.831, 20.844], [7.086, 7.071, 18.438], [4.389, 2.926, 20.594], [9.678, 4.849, 16.064], [3.42, 1.12, 20.286], [10.216, 5.74, 20.404], [4.155, 10.33, 14.531], [10.226, 10.496, 24.078], [8.474, 4.093, 24.504], [4.973, 4.093, 24.512], [3.037, 9.44, 19.781], [8.477, 1.287, 24.453], [1.477, 9.347, 24.502], [5.134, 0.226, 20.703], [5.293, 5.15, 19.844], [8.376, 7.676, 20.866], [10.224, 9.023, 22.689], [8.474, 9.345, 24.504], [4.974, 6.536, 24.455], [3.226, 5.243, 24.081], [10.222, 1.246, 22.494], [3.227, 10.492, 24.081], [1.472, 6.537, 24.447], [8.398, 2.33, 20.92], [1.471, 1.289, 24.451], [10.134, 1.337, 20.329], [9.143, 8.907, 19.482], [5.86, 0.386, 16.278], [6.725, 10.494, 24.081], [3.228, 3.773, 22.69], [8.473, 2.658, 22.978], [3.741, 1.635, 18.37], [6.721, 3.774, 22.691], [3.227, 1.246, 22.498], [4.976, 9.344, 24.508], [8.871, 3.736, 17.628], [6.72, 6.497, 22.499], [6.549, 4.389, 14.408], [6.722, 9.025, 22.689], [1.394, 4.88, 20.971], [10.225, 6.495, 22.494], [8.474, 7.909, 22.978], [6.724, 5.242, 24.082], [1.568, 8.762, 18.363], [8.355, 5.049, 20.471], [7.577, 0.893, 17.37], [2.521, 5.306, 15.167], [6.979, 0.811, 20.424], [1.478, 4.095, 24.504], [3.226, 6.496, 22.497], [4.978, 1.287, 24.457], [0.211, 7.506, 19.629], [8.476, 6.534, 24.448], [3.27, 5.036, 20.486], [6.865, 6.275, 20.327], [10.226, 3.771, 22.689], [4.975, 7.906, 22.98], [1.477, 2.657, 22.977], [10.226, 5.243, 24.078], [1.623, 0.81, 13.0], [5.129, 3.531, 18.379], [8.199, 9.791, 15.923], [4.974, 2.656, 22.981], [6.724, 1.248, 22.497], [2.99, 6.942, 19.786], [4.75, 8.203, 18.244], [9.002, 1.949, 11.126], [7.216, 2.515, 14.123], [8.479, 0.557, 13.288], [8.867, 5.898, 14.464], [9.876, 9.942, 11.258], [5.951, 1.906, 12.55], [1.504, 1.999, 20.764], [2.107, 8.408, 13.882], [7.033, 4.143, 17.885], [6.428, 9.454, 14.766], [5.09, 5.806, 17.032], [1.87, 6.465, 13.172], [3.081, 4.425, 18.546], [0.239, 10.115, 15.248], [7.539, 9.957, 18.722], [3.074, 9.784, 12.906], [0.413, 1.501, 14.579], [1.614, 5.102, 17.042], [10.443, 5.65, 13.33], [4.626, 4.875, 15.228], [9.726, 7.679, 15.127]]}, "structure_after_r2SCAN": {"cell_angstrom": [10.5, 10.5, 30.0], "elements": "O Si O Si O O O Si O O Si Si O O Si Si O Si O Si O O O O O O Si O O Si Si O Si O O O O O O O O O Si O Si Si Si Si O O O O O O O O Si Si O O O O Si Si O O Si O O O O Si O O Hf O Hf O O O O O O O Hf Hf O Hf O O O O O O O O O O O Hf O Hf O O O Hf Hf O Hf O Hf O O O O Hf O O O O O Hf Hf Hf O Hf O Hf O O O O O Hf Hf O Hf Hf Hf O Hf O Hf O O O O Po O Po O O O O O Po O Lu O O O Po Po Po O Lu O", "tags": "10011010111001110001011000111001110010000001100101111000100010110011111012112111111111122212211122222221211122212221212122211111222121122221112211111111111111111111111", "positions_angstrom": [[9.038, 2.067, 15.756], [8.084, 5.656, 6.916], [2.458, 1.23, 8.112], [5.93, 7.143, 17.016], [4.212, 6.217, 10.235], [4.621, 7.228, 5.821], [2.319, 3.07, 10.186], [8.967, 0.831, 7.5], [6.396, 5.769, 11.642], [6.158, 8.243, 10.936], [1.967, 1.964, 11.393], [7.81, 8.662, 7.117], [7.625, 8.585, 8.751], [8.507, 6.914, 10.846], [4.793, 5.567, 11.57], [6.705, 9.315, 9.854], [8.011, 5.58, 8.544], [2.859, 3.557, 6.083], [8.404, 7.239, 6.589], [7.166, 7.177, 11.677], [5.014, 1.647, 7.559], [10.38, 8.7, 17.069], [10.889, 4.491, 18.291], [6.356, 9.006, 6.485], [0.539, 3.223, 8.281], [4.599, 8.04, 8.284], [5.024, 2.459, 11.391], [9.357, 4.436, 10.612], [6.245, 7.829, 15.561], [5.016, 5.669, 6.235], [3.93, 6.607, 8.711], [7.415, 10.42, 10.788], [1.257, 7.367, 9.616], [4.116, 6.178, 12.901], [9.648, 1.973, 6.552], [4.716, 5.544, 7.813], [1.414, 0.755, 10.459], [10.43, 6.488, 9.268], [6.643, 5.344, 6.151], [5.637, 10.237, 9.074], [2.336, 6.854, 8.468], [2.965, 3.714, 7.694], [6.07, 1.26, 8.706], [8.892, 3.491, 13.18], [4.384, 7.97, 19.366], [10.417, 3.417, 6.762], [4.815, 8.59, 6.755], [9.984, 8.948, 15.524], [9.85, 0.458, 8.795], [2.043, 1.985, 15.66], [0.736, 2.928, 12.075], [3.637, 1.612, 11.622], [1.746, 7.183, 11.129], [3.967, 4.629, 5.488], [7.546, 1.38, 8.058], [0.984, 8.976, 9.36], [8.645, 0.434, 11.68], [3.644, 0.997, 6.97], [3.87, 9.921, 6.54], [9.304, 4.615, 6.531], [4.558, 3.975, 11.623], [1.226, 3.705, 5.779], [9.071, 5.818, 9.789], [9.664, 3.309, 11.717], [8.76, 9.914, 6.712], [3.258, 1.998, 5.723], [0.261, 10.271, 9.928], [4.794, 2.986, 15.831], [5.771, 2.228, 9.977], [7.556, 7.714, 13.148], [9.65, 1.728, 18.119], [2.073, 2.758, 8.647], [6.852, 1.718, 18.357], [3.617, 8.764, 22.254], [3.828, 0.985, 16.03], [9.093, 10.08, 20.462], [1.864, 7.649, 22.539], [0.717, 9.923, 19.078], [2.773, 9.951, 16.73], [2.096, 6.876, 16.876], [5.595, 7.6, 20.39], [7.242, 6.932, 17.975], [4.823, 2.643, 20.264], [9.952, 4.738, 15.896], [3.827, 0.906, 19.851], [10.548, 5.61, 19.963], [4.283, 10.458, 14.199], [10.615, 10.236, 23.642], [8.864, 3.834, 24.068], [5.362, 3.833, 24.076], [3.307, 9.225, 19.446], [8.866, 1.028, 24.017], [1.867, 9.088, 24.066], [5.515, -0.052, 20.214], [5.7, 4.85, 19.399], [8.828, 7.3, 20.389], [10.614, 8.764, 22.253], [8.863, 9.086, 24.068], [5.364, 6.276, 24.019], [3.616, 4.984, 23.644], [10.612, 0.986, 22.058], [3.617, 10.233, 23.645], [1.862, 6.278, 24.011], [8.795, 2.13, 20.505], [1.86, 1.029, 24.015], [10.532, 1.126, 19.916], [9.524, 8.72, 19.073], [6.256, 0.494, 15.817], [7.115, 10.234, 23.644], [3.617, 3.514, 22.253], [8.863, 2.398, 22.542], [4.225, 1.482, 17.936], [7.111, 3.515, 22.255], [3.616, 0.987, 22.062], [5.365, 9.085, 24.072], [9.152, 3.659, 17.535], [7.109, 6.238, 22.062], [6.682, 4.575, 14.104], [7.112, 8.765, 22.252], [1.736, 4.754, 20.552], [10.614, 6.236, 22.058], [8.863, 7.649, 22.542], [7.113, 4.983, 23.646], [1.934, 8.619, 17.892], [8.679, 4.81, 19.395], [7.935, 0.748, 16.969], [2.56, 5.09, 14.749], [7.347, 0.6, 20.007], [1.867, 3.836, 24.068], [3.616, 6.237, 22.061], [5.368, 1.028, 24.021], [0.621, 7.319, 19.208], [8.866, 6.275, 24.012], [3.623, 4.78, 20.129], [7.163, 6.091, 19.813], [10.616, 3.512, 22.253], [5.364, 7.647, 22.543], [1.866, 2.398, 22.541], [10.616, 4.984, 23.641], [1.774, 0.914, 12.924], [5.452, 3.329, 17.894], [8.425, 9.516, 15.593], [5.364, 2.397, 22.545], [7.113, 0.989, 22.061], [3.41, 6.68, 19.418], [4.951, 8.149, 17.848], [9.005, 1.93, 11.171], [7.175, 2.662, 14.156], [8.291, 0.438, 13.264], [9.092, 5.797, 14.326], [9.877, 9.954, 11.27], [6.032, 2.011, 12.574], [1.902, 1.799, 20.329], [2.252, 8.488, 13.826], [7.242, 3.864, 17.048], [6.722, 9.418, 14.357], [5.17, 5.762, 16.664], [1.903, 6.529, 13.139], [3.446, 4.142, 18.213], [0.351, 10.184, 14.941], [7.936, 9.808, 18.308], [3.106, 9.819, 12.712], [0.415, 1.642, 14.538], [1.935, 4.899, 16.761], [10.516, 5.503, 13.042], [4.707, 4.976, 14.803], [10.141, 7.591, 14.68]]}, "run_times": ["melt and quench of 2 cells with the learned potential PET-MAD, 64 runs (167 atoms): 2,198 to 5,566 s each on 4 vCPUs (AMD EPYC, Intel Xeon).", "r²SCAN relaxation, 126 runs (167 atoms): 464 to 2,508 s each on 16 vCPUs (AMD EPYC, Intel Xeon).", "HSE06 single point, 4 runs (167 atoms): 649 to 1,400 s each on 16 vCPUs (AMD EPYC, Intel Xeon)."]}